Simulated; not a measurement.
{"formula": "Ca2SnS4", "space_group": "Cmmm", "property": "relaxed structure and formation energy", "method": {"name": "r²SCAN+rVV10", "program": "dft", "known_error": "On compounds with a large volume per atom in our tests, it missed measured formation enthalpies by 0.06 eV per atom and volumes by 1.7% on average. Its competing phases and elements may have used any of our builds. Put on one zero, their energies agreed within 0.13 meV per atom in nine of ten, but about one magnetic run in fifty ended in another state."}, "notes": ["A learned potential took the relaxation's first steps, and DFT finished it. No distortion of lower symmetry was looked for, except any that an order of spins or orbitals brings, so the crystal may be unstable against one.", "The values with spin–orbit coupling rest on a further run, with no atom moved. All the others leave it out.", "The hull is built from a list of measured and predicted phases of these elements, in the same method. Most of those were relaxed by a learned potential and then loosely by DFT, which in a few left the potential's cell as it was.", "A label such as S1 counts that element's sites, in the structure's order.", "The formation energy is relative to fcc Ca, grey Sn and orthorhombic S₈.", "The relaxed crystal is itself among the listed phases, one from the Materials Project.", "The gap in r²SCAN+rVV10 is typically 20 to 30% too narrow, by our tests."], "caution": "Some of these results are doubtful; see the notes after them.", "values": {"formation_energy_eV_per_atom": -1.613, "energy_above_hull_meV_per_atom": 31, "cohesive_energy_eV_per_atom": 4.5, "band_gap_eV": 1.44, "gap_is_direct": true, "least_direct_gap_eV": 1.44, "density_g_per_cm3": 3.12, "volume_Å3_per_atom": 24.9, "magnetic_order": "none", "formation_energy_with_spin_orbit_eV_per_atom": -1.611, "band_gap_with_spin_orbit_eV": 1.44, "least_direct_gap_with_spin_orbit_eV": 1.44, "dimensions_of_bonding": 3, "is_polar": false, "nearest_neighbours_Å": {"Sn–S": 2.58, "Ca–S": 2.8}, "neighbours": {"Ca": "6 S (4 at 2.80 and 2 at 2.82 Å) [CaS₆ octahedron, angles 82 to 98°]", "Sn": "6 S (2 at 2.58 and 4 at 2.61 Å) [SnS₆ octahedron, angles 86 to 94°]", "S1": "2 Sn at 2.61 Å and 2 Ca at 2.82 Å", "S2": "1 Sn at 2.58 Å and 4 Ca at 2.80 Å"}, "shortest_distances_of_other_pairs_Å": {"Ca–Ca": 3.84, "Sn–Sn": 3.84, "Ca–Sn": 3.96}, "lowest_mixture_of_other_formulas": [{"formula": "CaS", "space_group": "Fm-3m", "share_of_atoms": 0.571, "formation_energy_eV_per_atom": -2.485, "structure_is_from": "the Materials Project"}, {"formula": "SnS2", "space_group": "P-3m1", "share_of_atoms": 0.429, "formation_energy_eV_per_atom": -0.521, "structure_is_from": "the Materials Project"}], "energy_above_that_mixture_meV_per_atom": 31}, "measured": ["Measured on Ca2SnS4 (orthorhombic): band gap 2.32 eV.", "Measured on Ca2SnS4 (orthorhombic, Pnma): density 2.9256 g/cm³ (calculated from X-ray cell)."], "structure": {"cell": {"a": 8.091, "b": 11.235, "c": 3.836}, "sites": [["Ca", "4e", 0.25, 0.25, 0], ["Sn", "2c", 0.5, 0, 0.5], ["S", "4g", 0.2807, 0, 0], ["S", "4j", 0, 0.2699, 0.5]], "relaxed_in": "r²SCAN+rVV10", "before_relaxation": {"source": "a calculated one from the Materials Project", "space_group": "Cmmm", "cell": {"a": 8.149, "b": 11.296, "c": 3.858}, "sites": [["Ca", "4e", 0.25, 0.25, 0], ["Sn", "2c", 0.5, 0, 0.5], ["S", "4g", 0.2827, 0, 0], ["S", "4j", 0, 0.2709, 0.5]]}}, "notes_on_the_results": {"notes": ["Through its 6 S, Ca shares edges with 4 Ca and 4 Sn, and corners with 6 Ca (Ca–S–Ca 170 to 171°). Through its 6 S, Sn shares edges with 8 Ca and 2 Sn.", "Another structure of this formula, one from the Materials Project in space group Pbam, lies 13 meV per atom below the crystal. That structure has a formation energy of −1.627 eV per atom and 22.6 Å³ per atom, and is listed with 14 atoms in its primitive cell. On its own mesh of k-points, that structure's gap is 1.3 eV in r²SCAN+rVV10.", "Another structure of this formula, one from the Materials Project in space group Pnma, lies 9 meV per atom below the crystal.", "No moments survive from a start with parallel spins.", "The band gap is direct, at Γ."]}, "run_times": {"relaxation_and_ground_state": ["r²SCAN+rVV10 single point, 3 runs (7 atoms): from 3 s (32 k-points) to 13 s (54 k-points, spin-polarised) on 4 vCPUs (Intel Xeon), summing to 28 s.", "r²SCAN+rVV10 relaxation (7 atoms, 54 k-points, 5 steps): 7 s on 4 vCPUs (Intel Xeon 6975P-C).", "r²SCAN+rVV10 single point with band energies (7 atoms, 54 k-points, bands at 85 k-points): 11 s on 16 vCPUs (Intel Xeon).", "r²SCAN+rVV10 single point with band energies (7 atoms, 54 k-points, bands at 4 k-points): 8 s on 4 vCPUs (Intel Xeon Platinum 8488C).", "r²SCAN+rVV10+SOC single point with band energies (7 atoms, 32 k-points, bands at 9 k-points): 7 s on 4 vCPUs (Intel Xeon 6975P-C).", "Together these used 6.3 vCPU-minutes."]}}